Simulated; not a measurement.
{"step": "HfCpCl3* → HfCpCl2* + Cl*", "abbreviations": {"Cp": "cyclopentadienyl, C5H5"}, "face": "HfSi(210)", "about": "Part of a network of reactions for the thermal atomic layer deposition of HfSi on itself. The slab was cut from the crystal at rev-vdW-DF2's lattice (a = 6.878, b = 3.778, c = 5.234 Å), and is 6.0 Å thick, with its lowest 42% of atoms held and Si outermost. In rev-vdW-DF2 it had the lowest surface energy of 39 endings of 9 low-index faces that aren't polar, each in its smallest cell, at chemical potentials midway between those of the film's equilibria with its two neighbouring solids. In rev-vdW-DF2's tests of this slab with Cl, CO and an adatom, a finer k-mesh than the energies' moved an energy of adsorption by up to 0.004 eV (0.2%), a wider cell (where the site was the same) by 0.009 eV (0.5%), and more held layers by 0.07 eV (4.1%), where the percentages are of those energies' mean size.", "method": "Plane-wave PAW DFT in our DFT code. rev-vdW-DF2 made the structures and vibrations, from starts that learned potentials proposed, and r²SCAN+rVV10, optB88-vdW and RPBE are single points on those structures. optB88-vdW is close kin to rev-vdW-DF2, so their agreement shows little, and RPBE has no dispersion, so it binds large fragments too weakly. A star marks what is adsorbed. Each fragment is alone in its cell on a clean face, where a film that grows is crowded and rough. Energies are electronic, with no zero-point energy unless they say so. The slab is Hf24Si24, with its lowest 20 atoms held, in a cell of 1.07 nm² by 25 Å, with a dipole correction. Its k-mesh is 2×2 shifted for structures and 3×3 for energies, which are extrapolated from a Gaussian smearing of 0.2 eV. Each energy had a search for lower electronic states. rev-vdW-DF2's also tested for a magnet, and the other methods have spin only where it found one. Wavenumbers are with the slab held still, so by the reduced mass the stretch of a bond to one of its atoms is too low, by up to about half where that atom is much the lighter. Reactants and products are each at their lowest found, and apart, from runs that aren't among those timed here. For a metal complex that any cycle doses, a whole silane, H2, O2, O3 and N2O, that is only among the forms in which it lands from the gas. Free molecules and solids were relaxed in rev-vdW-DF2 too, in cells and meshes of their own, and each method has one cutoff for them and the slab. Atoms count as bonded within 1.22 times the sum of their covalent radii plus 0.1 Å, and hollows of different stacking aren't told apart.", "search": "The learned potential PET-MAD began 18 scans and 40 guesses with the bonds half made, and refined the lowest, which it also tried at 24 other places. Another learned potential climbed from 32 copies of the lowest tops. DFT tried 3 of the lowest paths, and a lower one may exist. Moves between sites and conformers are taken to be faster than the step. One calculator jumped between all these structures, which is the likely cause of any warning on its trajectory's energy.", "known_errors": ["Against 15 barriers of small molecules on Ru, Rh, Ir and NiAl, derived from measurements (three are those of functionals that match molecular beams, one of them RPBE), the mean absolute error was 0.41 eV (46% of the mean size) in rev-vdW-DF2, 0.50 (55%) in r²SCAN+rVV10, 0.35 (39%) in optB88-vdW and 0.16 (18%) in RPBE. On average rev-vdW-DF2 put the 7 from the gas 0.56 eV (77%) too low, the 5 splittings on the surface 0.29 eV (31%) too low and the 3 recombinations 0.28 eV (22%) too high. In rev-vdW-DF2, 29 differences between them of over 0.2 eV (0.87 on average) were 58% off, and 86% had the right sign. So rev-vdW-DF2 missed our pass mark (0.2 eV and 25%, with differences under 50% off and 85% right in sign). RPBE met it. Trends between faces are barely tested. No measured case had a halogen, a precursor or a large ligand, or was on Mo or a silicide.", "In all 26 whole reactions that were checked against tabulated enthalpies (of metal halides, carbonyls and RuO₄), all four methods put the way from the gaseous precursor to the film too far uphill, by a mean 1.6 to 1.9 eV a molecule (47% to 57% of the mean size). Their spread doesn't show this error, and how it's shared among the steps is unknown.", "A random 162 steps were searched again on PET-MAD alone, about three times as hard and from another seed. In rev-vdW-DF2 its top was over 0.1 eV lower (about 14% of a typical barrier) in 24, and that much higher in 11. Only 10 of the lower ones were converged saddles that lead to the products, and those were at most 0.5 eV lower.", "As a test of the program alone, VASP made r²SCAN+rVV10 single points on the same structures for 1099 steps of smaller fragments without spin. Its barriers differed from our DFT code's by a mean 0.004 eV (0.6% of their mean size), and by at most 0.03."], "outcome": "The top is a saddle that was converged on DFT's forces, with a negative curvature along its mode. DFT relaxations from its two sides gave the structures before and after it. Those could stop at 0.05 eV/Å, so either may be a shelf and no true minimum.", "top_above_the_reactants_eV": {"rev-vdW-DF2": 0.38, "r²SCAN+rVV10": 0.45, "optB88-vdW": 0.41, "RPBE": 0.53, "range": "0.15 eV, 34% of their mean size (0.07 eV without RPBE)"}, "top_above_the_free_molecule_eV": {"rev-vdW-DF2": -2.0, "r²SCAN+rVV10": -2.03, "optB88-vdW": -1.99, "RPBE": 0.06, "range": "2.09 eV, 138% of their mean size (0.04 eV without RPBE)", "signs": "differ, but only by RPBE's"}, "reaction_energy_eV": {"rev-vdW-DF2": -0.31, "r²SCAN+rVV10": -0.36, "optB88-vdW": -0.34, "RPBE": -0.62, "range": "0.31 eV, 76% of their mean size (0.05 eV without RPBE)", "signs": "agree"}, "rates": {"about": "By transition-state theory, at kT/h over the highest in free energy of the top and the two sides, with no tunnelling, diffusion or count of equivalent paths. Where two fragments meet, a constant is per site, and is to be multiplied by both coverages. The adsorbate's atoms vibrate harmonically on a rigid slab, with imaginary modes and those under 50 cm⁻¹ raised to that, which understates the entropy of what is loosely bound.", "°C": [200, 300, 400], "forward": {"rev-vdW-DF2_zero_point_change_to_the_top_eV": -0.03, "rev-vdW-DF2_prefactor_over_the_top_at_300_°C_per_s": "3.6e+12", "log10_rate_constant_per_s": {"rev-vdW-DF2": [8.8, 9.5, 10.0], "r²SCAN+rVV10": [8.1, 8.9, 9.5], "optB88-vdW": [8.5, 9.2, 9.7], "RPBE": [7.2, 8.2, 8.8], "range": [1.6, 1.3, 1.2], "range_without_RPBE": [0.7, 0.6, 0.5]}}, "backward": {"rev-vdW-DF2_zero_point_change_to_the_top_eV": -0.02, "rev-vdW-DF2_prefactor_over_the_top_at_300_°C_per_s": "4.8e+11", "log10_rate_constant_per_s": {"rev-vdW-DF2": [4.5, 5.8, 6.6], "r²SCAN+rVV10": [3.3, 4.7, 5.8], "optB88-vdW": [3.9, 5.2, 6.2], "RPBE": [-0.4, 1.7, 3.2], "range": [4.9, 4.1, 3.4], "range_without_RPBE": [1.2, 1.1, 0.8]}}, "from_the_gas": {"about": "Of an ideal gas that is trapped at every collision, and then either leaves or takes this step, on 15 sites a nm².", "collisions_per_site_and_s_at_10_Pa": [4300.0, 3900.0, 3600.0], "log10_chance_per_collision": {"rev-vdW-DF2": [0.0, 0.0, 0.0], "r²SCAN+rVV10": [0.0, 0.0, 0.0], "optB88-vdW": [0.0, 0.0, 0.0], "RPBE": [-7.7, -7.4, -7.2], "range": [7.7, 7.4, 7.2], "range_without_RPBE": [0.0, 0.0, 0.0]}}}, "in_rev-vdW-DF2": {"apart": {"HfCpCl3*": "Hf to 3 Hf and 2 Si; Cl to 1 Hf (×3)", "HfCpCl2*": "Hf to 3 Hf and 2 Si; Cl to 1 Hf (×2)", "Cl*": "Cl to 1 Hf"}, "along_the_path": {"before": {"eV_against_the_top_on_the_structures_mesh": -0.14, "parting_Hf1–Cl12_Å": 2.67, "bonded": "Hf to 4 Hf and 2 Si; Cl to 1 Hf (×3)"}, "top": {"eV_against_the_top_on_the_structures_mesh": 0.0, "parting_Hf1–Cl12_Å": 3.2, "bonded": "Hf to 3 Hf and 2 Si; Cl to 1 Hf (×3)"}, "after": {"eV_against_the_top_on_the_structures_mesh": -0.61, "parting_Hf1–Cl12_Å": 5.05, "bonded": "Hf to 3 Hf and 2 Si; Cl to 1 Hf (×3)"}}, "at_the_top": {"bonds_to_the_slab_Å": {"Hf1–Si(s)": [2.69, 2.91], "Hf1–Hf(s)": [3.23, 3.54, 3.54], "Cl12–Hf(s)": [2.63], "Cl13–Hf(s)": [2.57], "Cl14–Hf(s)": [2.6]}, "own_bonds_Å": {"Hf1–C2": 2.48, "Hf1–C4": 2.47, "C2–C4": 1.44, "Hf1–C6": 2.49, "C4–C6": 1.42, "Hf1–C8": 2.52, "C6–C8": 1.42, "Hf1–C10": 2.54, "C2–C10": 1.42, "C8–C10": 1.42, "Hf1–Cl13": 2.55, "Hf1–Cl14": 2.56}, "bader_charge_e": -0.81, "bader_charges_e": {"Hf1": 1.75, "C2": -0.24, "C4": -0.15, "C6": -0.15, "C8": -0.14, "C10": -0.1, "Cl12": -0.7, "Cl13": -0.68, "Cl14": -0.69}, "work_function_eV": {"clean": 4.4, "with_it": 4.13}, "d_band_centre_of_the_bonded_atoms_when_clean_eV": 1.42, "largest_move_of_a_slab_atom_Å": 0.22, "wavenumbers_cm-1": "73i 44 53 79 86 95 115 120 127 171 192 199 223 228 251 266 282 296 593 596 789 795 817 828 850 887 915 968 1004 1040 1054 1111 1232 1344 1355 1413 1418 2925 3134 3143 3152 3158", "structure_Å": "Hf1 0.00 0.00 1.73; C2 1.07 -2.10 2.50; H3 1.59 -2.87 1.90; C4 -0.30 -2.15 2.92; H5 -1.05 -2.85 2.56; C6 -0.50 -1.14 3.89; H7 -1.45 -0.90 4.37; C8 0.73 -0.46 4.09; H9 0.90 0.38 4.75; C10 1.71 -1.08 3.27; H11 2.75 -0.80 3.19; Cl12 -3.15 -0.56 1.73; Cl13 -1.07 2.26 2.23; Cl14 2.05 1.52 1.89; Si(s) -0.29 0.26 -0.93; Hf(s) 2.13 1.42 -0.71; Hf(s) 1.53 -1.86 -0.43; Hf(s) -0.90 2.77 -0.28; Si(s) -1.13 -1.93 -0.14; Hf(s) -2.99 0.24 -0.77"}}, "run_times": ["a search for a fragment's poses with the learned potential PET-MAD (62 atoms): 663 s on 16 vCPUs (Intel Xeon).", "a search for a step's saddles with the learned potential PET-MAD (62 atoms): 620 s on 16 vCPUs (Intel Xeon).", "rev-vdW-DF2 search for a saddle and its ends in our DFT code, with the learned potential PET-MAD choosing the steps (62 atoms): 1,133 s on 16 vCPUs (AMD EPYC).", "rev-vdW-DF2 relaxation of a slab in our DFT code (48 atoms): 69 s on 16 vCPUs (Intel Xeon).", "rev-vdW-DF2 single point on a slab in our DFT code, with a search for lower electronic states, 3 runs (48 to 62 atoms): 46 to 451 s each on 16 vCPUs (AMD EPYC, Intel Xeon).", "r²SCAN+rVV10 single point on a slab in our DFT code, with a search for lower electronic states, 2 runs (48 to 62 atoms): 94 to 254 s each on 16 vCPUs (AMD EPYC, Intel Xeon).", "optB88-vdW single point on a slab in our DFT code, with a search for lower electronic states, 2 runs (48 to 62 atoms): 55 to 147 s each on 16 vCPUs (Intel Xeon).", "RPBE single point on a slab in our DFT code, with a search for lower electronic states, 2 runs (48 to 62 atoms): 33 to 56 s each on 16 vCPUs (AMD EPYC).", "searches for saddles and their ends with a learned potential, and not DFT (62 atoms): 29 s on one shared H100.", "rev-vdW-DF2 force constants of an adsorbate by finite differences in our DFT code, 3 runs (62 atoms): 447 to 1,123 s each on 16 vCPUs (AMD EPYC, Intel Xeon)."]}